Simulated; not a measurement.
{"material": "amorphous Hf₆₁Al₂₄Ti₁₀La₅ oxide", "family": "amorphous high-κ oxides", "design": {"base": "Hf", "second": "Al", "second_percent": 24, "third": "Ti", "third_percent": 10, "fourth": "La", "fourth_percent": 5, "nitrogen": 0}, "nominal_atomic_percent": {"Al": 8.41, "Hf": 21.37, "La": 1.75, "O": 64.97, "Ti": 3.5}, "method": "One cell of this glass, which learned potentials quenched from the melt and DFT then relaxed. One cell's values scatter about the glass's. Springs kept the hot anions from pairing. So fast a quench leaves more disorder than a real glass has, and the composition may really crystallise or unmix. VASP then calculated the cells in r²SCAN+rVV10 at one k-point, without spin. A cell counts as relaxed if no force is over 0.15 eV/Å. A learned potential proposes how the ions follow a strain or a field, and directions in which it slides are pinned. That can leave one cell's modulus a fifth too high. The moduli are Voigt's averages, an upper bound. Neighbours are counted within 1.32 times the cation's usual distance to its three nearest anions, and their means are over the cations. The mean bond length averages each kind of bond's median. The formation energy is from the elements' crystals and molecules, whose runs had their own cutoff and k-meshes, with no correction. The electrons' responses are plain r²SCAN's. The spectrum is of independent electrons on a finer mesh, with the empty bands raised by HSE06's shift. Tauc's line is fitted where α is 30,000 to 200,000 per cm, and no gap is given where it ends well below the cells' lowest transitions. The index is at 633 nm, from ε∞ in a finite field, with that spectrum's dispersion.", "check_against_measurements": {"summary": "Against measurements on dense films and bulk glasses of oxides and oxynitrides, this method's mean error, and its root-mean-square error in a change, were: density 1% low and 5% (45 cases); Young's modulus 18% low and 21% (29 cases); index 1% high and 3% (34 cases); dielectric constant κ 3% low and 37% (76 cases); Tauc gap 13% low and 23% (31 cases, and 1 with no value). Over amorphous materials of all sorts, they were 1% high and 2% for 50 bond lengths, and 1% high and 13% for 53 coordination numbers. No formation energy or thermal conductivity was compared.", "properties": {"density": {"bar": "met", "least_change_taken_as_resolved": "12%"}, "Young's modulus": {"bar": "missed, with an error in a change of 21% (23% among films), against a bar of 11% and 64% for predicting no change", "least_change_taken_as_resolved": "26%"}, "refractive index": {"bar": "missed, with an error in a change of 4.1% among films, against a bar of 3.5% and 19% for predicting no change", "least_change_taken_as_resolved": "7%"}, "dielectric constant κ": {"bar": "missed, with an error in a change of 37% (45% among films), against a bar of 15% and 90% for predicting no change", "least_change_taken_as_resolved": "57%"}, "Tauc gap": {"bar": "missed, with an error in a change of 23%, against a bar of 9% and 39% for predicting no change", "least_change_taken_as_resolved": "26%"}, "mean bond length": {"bar": "missed, with an error in a change of 2.7% among films, against a bar of 2% and 22% for predicting no change", "least_change_taken_as_resolved": "4%"}, "mean coordination number": {"bar": "missed, with an error in a change of 13% (15% among films), against a bar of 10% and 69% for predicting no change", "least_change_taken_as_resolved": "17%"}}}, "atoms_in_the_cell": {"Al": 8, "Hf": 21, "La": 2, "O": 63, "Ti": 3}, "density_g_per_cm3": 7.797, "youngs_modulus_gpa": 160.477, "mean_coordination": 6.265, "mean_bond_length_angstrom": 2.093, "formation_energy_ev_per_atom": -3.6, "static_dielectric_constant": 16.918, "refractive_index": 2.048, "tauc_gap_ev": 4.834, "bulk_modulus_gpa": 125.638, "shear_modulus_gpa": 62.34, "electronic_dielectric_constant": 4.078, "hse06_gap_between_levels_at_gamma_ev": 4.792, "failures": [], "structure_from_the_learned_potential": {"cubic_cell_side_angstrom": 10.5, "positions_angstrom": {"Al": [[0.501, 3.833, 4.702], [5.663, 5.627, 3.326], [7.031, 4.406, 9.157], [5.293, 6.108, 10.212], [2.998, 3.799, 9.692], [8.506, 5.078, 3.322], [1.179, 3.538, 1.344], [1.873, 4.778, 6.852]], "Hf": [[2.865, 6.536, 1.094], [3.878, 1.905, 7.483], [0.834, 1.178, 3.138], [4.103, 1.334, 0.654], [3.576, 9.591, 3.188], [1.758, 10.363, 6.029], [7.431, 7.236, 8.191], [0.375, 2.255, 8.086], [9.334, 9.73, 7.83], [5.276, 4.831, 6.707], [7.306, 3.348, 1.436], [5.853, 9.224, 10.22], [3.228, 6.55, 4.477], [0.217, 8.484, 3.217], [4.267, 8.511, 6.853], [7.138, 1.451, 8.695], [10.239, 7.054, 5.974], [5.919, 0.666, 5.713], [9.562, 0.499, 0.508], [7.121, 7.807, 4.819], [6.655, 0.361, 2.467]], "La": [[10.379, 6.086, 9.776], [3.736, 2.957, 3.725]], "O": [[7.312, 1.194, 4.278], [9.186, 7.744, 4.295], [6.435, 3.384, 7.782], [6.018, 0.801, 10.305], [4.608, 7.536, 0.479], [3.655, 5.362, 10.074], [0.238, 10.039, 1.769], [1.256, 5.285, 1.088], [3.326, 4.035, 7.598], [3.948, 5.49, 2.577], [9.753, 10.341, 4.043], [8.37, 5.471, 8.699], [7.069, 7.425, 10.483], [9.894, 2.403, 4.329], [9.642, 7.574, 1.605], [4.782, 4.907, 4.77], [9.697, 5.11, 4.633], [1.324, 3.307, 3.097], [9.255, 1.299, 8.957], [5.854, 5.746, 8.571], [9.364, 7.87, 8.746], [2.845, 3.045, 0.875], [5.502, 0.776, 7.761], [2.511, 8.955, 7.76], [0.825, 6.066, 7.399], [3.318, 8.578, 5.03], [8.335, 8.171, 6.572], [7.374, 6.5, 2.975], [7.719, 2.979, 9.955], [0.303, 10.04, 9.435], [1.21, 3.654, 9.327], [2.111, 4.779, 5.079], [2.822, 0.833, 2.301], [4.118, 2.438, 9.407], [7.788, 9.679, 0.944], [8.993, 4.395, 1.785], [3.472, 10.17, 10.068], [5.492, 2.181, 1.963], [5.987, 9.143, 5.852], [2.505, 7.882, 2.575], [4.88, 2.561, 5.83], [5.201, 7.267, 3.976], [1.74, 7.679, 10.26], [0.307, 8.893, 6.488], [4.98, 0.356, 3.923], [3.779, 0.136, 6.309], [7.199, 9.027, 3.178], [2.012, 1.21, 7.843], [1.965, 1.619, 4.907], [6.28, 4.797, 0.369], [10.356, 0.801, 6.6], [6.738, 6.241, 6.238], [0.549, 3.525, 6.585], [7.861, 0.752, 6.699], [7.555, 9.775, 8.869], [6.849, 4.213, 3.291], [8.195, 1.515, 1.704], [1.611, 9.884, 3.972], [3.843, 6.518, 6.523], [5.497, 8.269, 8.45], [1.144, 7.157, 4.557], [0.27, 2.002, 1.12], [4.995, 9.893, 1.607]], "Ti": [[9.009, 1.049, 5.11], [7.901, 7.901, 1.659], [2.003, 9.278, 9.461]]}}, "structure_relaxed_by_dft": {"cubic_cell_side_angstrom": 10.473, "positions_angstrom": {"Al": [[0.51, 3.815, 4.699], [5.655, 5.605, 3.316], [7.01, 4.393, 9.134], [5.307, 6.122, 10.19], [3.002, 3.799, 9.667], [8.502, 5.073, 3.32], [1.161, 3.532, 1.338], [1.873, 4.758, 6.85]], "Hf": [[2.856, 6.528, 1.08], [3.862, 1.891, 7.478], [0.821, 1.174, 3.124], [4.09, 1.337, 0.661], [3.563, 9.573, 3.175], [1.736, 10.337, 6.023], [7.403, 7.224, 8.154], [0.357, 2.243, 8.075], [9.297, 9.707, 7.797], [5.263, 4.801, 6.684], [7.309, 3.343, 1.434], [5.804, 9.205, 10.173], [3.215, 6.524, 4.463], [0.243, 8.445, 3.208], [4.245, 8.478, 6.82], [7.112, 1.447, 8.682], [10.197, 7.022, 5.969], [5.891, 0.666, 5.702], [9.54, 0.469, 0.51], [7.099, 7.792, 4.8], [6.637, 0.368, 2.448]], "La": [[10.343, 6.068, 9.745], [3.718, 2.94, 3.706]], "O": [[7.288, 1.179, 4.262], [9.17, 7.711, 4.269], [6.422, 3.352, 7.772], [6.011, 0.798, 10.296], [4.586, 7.544, 0.482], [3.669, 5.356, 10.056], [0.249, 9.998, 1.773], [1.256, 5.28, 1.084], [3.323, 4.027, 7.605], [3.933, 5.489, 2.567], [9.729, 10.318, 4.044], [8.344, 5.453, 8.656], [7.017, 7.39, 10.444], [9.864, 2.405, 4.311], [9.611, 7.556, 1.587], [4.777, 4.885, 4.747], [9.679, 5.1, 4.643], [1.315, 3.306, 3.092], [9.22, 1.274, 8.948], [5.834, 5.718, 8.542], [9.336, 7.846, 8.706], [2.832, 3.039, 0.876], [5.481, 0.76, 7.754], [2.49, 8.933, 7.72], [0.828, 6.048, 7.385], [3.316, 8.55, 5.002], [8.312, 8.164, 6.537], [7.359, 6.482, 2.975], [7.718, 2.978, 9.929], [0.301, 10.007, 9.41], [1.209, 3.646, 9.302], [2.118, 4.752, 5.08], [2.805, 0.837, 2.293], [4.123, 2.435, 9.395], [7.781, 9.653, 0.925], [8.998, 4.401, 1.778], [3.491, 10.143, 10.018], [5.489, 2.188, 1.954], [5.966, 9.12, 5.835], [2.465, 7.877, 2.556], [4.86, 2.563, 5.828], [5.193, 7.246, 3.964], [1.744, 7.663, 10.204], [0.297, 8.87, 6.469], [4.95, 0.38, 3.911], [3.767, 0.132, 6.293], [7.173, 9.003, 3.153], [1.997, 1.2, 7.84], [1.95, 1.624, 4.9], [6.279, 4.794, 0.373], [10.327, 0.806, 6.586], [6.73, 6.222, 6.214], [0.549, 3.51, 6.574], [7.836, 0.756, 6.691], [7.517, 9.716, 8.837], [6.854, 4.197, 3.291], [8.187, 1.511, 1.706], [1.605, 9.859, 3.972], [3.832, 6.485, 6.501], [5.463, 8.224, 8.416], [1.152, 7.129, 4.564], [0.266, 1.988, 1.121], [4.973, 9.875, 1.604]], "Ti": [[8.972, 1.06, 5.093], [7.872, 7.884, 1.646], [2.0, 9.263, 9.42]]}}, "run_times": ["melt and quench on the learned potential PET-MAD-S 1.6 (with VASP's single points, to correct its pressure), 6 runs (97 to 100 atoms): 6,527 to 8,247 s each on 4 vCPUs (AMD EPYC).", "r²SCAN+rVV10 relaxation in VASP, 6 runs (97 to 100 atoms): 315 to 2,841 s each on 16 vCPUs (AMD EPYC, Intel Xeon).", "r²SCAN response to a field in VASP, 4 runs (97 to 100 atoms): 1,223 to 2,895 s each on 16 vCPUs (AMD EPYC, Intel Xeon).", "r²SCAN+rVV10 force constants in VASP, 4 runs (97 to 100 atoms): 712 to 1,027 s each on 16 vCPUs (AMD EPYC, Intel Xeon).", "r²SCAN+rVV10 elastic constants in VASP, 6 runs (97 to 100 atoms): 1,175 to 1,770 s each on 16 vCPUs (AMD EPYC, Intel Xeon).", "HSE06 levels in VASP, 4 runs (97 to 100 atoms): 216 to 404 s each on 16 vCPUs (AMD EPYC, Intel Xeon).", "r²SCAN optical spectrum in VASP, 4 runs (97 to 100 atoms): 518 to 1,348 s each on 16 vCPUs (AMD EPYC, Intel Xeon)."]}